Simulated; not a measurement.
{"formula": "CsTl2AsO4", "space_group": "Imm2", "property": "orbital make-up of the electronic states", "method": {"name": "r²SCAN, with Löwdin's projections of the states", "program": "our DFT code", "known_error": "In our tests on 61 crystals, our DFT code and VASP agreed within 0.05 eV on a centre and 1 point on a share nine times in ten, but another choice of orbitals often changes a share by 10 to 60% of itself, and typically moves a centre by 0.1 eV, or by 0.3 for an early metal's d and 0.7 for a metal's p."}, "notes": ["Our DFT code projects the states on free atoms' orbitals, made orthogonal by Löwdin's method, and our own script averages over energy, so counts and shares are approximate.", "A shell's centre is the mean energy of the middle 80% of its filled states, over all its element's atoms, and its marks are the means around their 10% and 90% points. Its count includes its share of the bonds, so a formally empty shell has one too.", "What a shell has below the lowest energy that is counted, as in the 2s bands of N, O and F, is left out, so its count can be short.", "Energies are from the valence-band top, and states are counted down to −12 eV, or −17 for Cs 5p, Tl 6s and As 4s. A shell may have gaps between its marks, so its centre is a mean and needn't be a level. Weight in a distant band can pull a mark far out, and the centre too.", "The shares of the highest filled and the lowest empty state are means over any states that are degenerate with them. Those within 0.3 eV can differ, since a flatter band nearby can outweigh that state.", "The rest of the states lies in shells that aren't named, such as most elements' outer s, or in no orbital, as between the atoms. Most metals' empty p shells aren't projected on, so their neighbours' counts and shares take in part of that weight.", "The empty d shell of Cs isn't projected on, so the other atoms' shares take in part of that weight.", "These states are calculated without spin–orbit coupling, which would split Cs 5p and Tl 6p.", "The remaining notes are on the crystal's structure and ground state.", "The gap in r²SCAN is typically 20 to 30% too narrow, by our tests.", "With spin–orbit coupling a gap in r²SCAN is usually too narrow, so it needn't be nearer the real one than the gap without."], "structure": {"cell": {"a": 5.912, "b": 8.623, "c": 6.758}, "sites": [["Cs", "2a", 0, 0, 0], ["Tl", "4d", 0, 0.2238, 0.4979], ["As", "2b", 0, 0.5, 0.0185], ["O", "4c", 0.2604, 0, 0.3779], ["O", "4d", 0, 0.3358, 0.1567]], "relaxed_in": "r²SCAN", "starting_structure": "a calculated one, made by putting other elements into a structure from the Materials Project or the Crystallography Open Database and relaxing it with the learned potential PET-OMat"}, "values": {"filled_shells": {"Cs 5p": {"electrons_per_atom": 5.9, "centre_eV": -7.35, "lower_mark_eV": -7.7, "upper_mark_eV": -6.5}, "Tl 6s": {"electrons_per_atom": 1.8, "centre_eV": -3.06, "lower_mark_eV": -5.5, "upper_mark_eV": -0.4}, "Tl 6p": {"electrons_per_atom": 0.7, "centre_eV": -2.65, "lower_mark_eV": -7.2, "upper_mark_eV": -0.6}, "As 4s": {"electrons_per_atom": 0.5, "centre_eV": -8.09, "lower_mark_eV": -9.1, "upper_mark_eV": -6.9}, "As 4p": {"electrons_per_atom": 1.2, "centre_eV": -4.43, "lower_mark_eV": -5.5, "upper_mark_eV": -3.2}, "O 2p": {"electrons_per_atom": 5.0, "centre_eV": -2.27, "lower_mark_eV": -5.7, "upper_mark_eV": -0.7}}, "shares_within_0.3_eV_of_the_valence_band_top_percent": {"O 2p": 64, "Tl 6s": 27, "Tl 6p": 6, "the rest": 3}, "shares_within_0.3_eV_of_the_conduction_band_bottom_percent": {"Tl 6p": 66, "O 2p": 7, "As 4s": 1, "As 4p": 1, "Tl 6s": 1, "the rest": 24}, "shares_of_the_highest_filled_state_percent": {"O 2p": 63, "Tl 6s": 27, "Tl 6p": 8, "the rest": 2}, "shares_of_the_lowest_empty_state_percent": {"Tl 6p": 66, "O 2p": 6, "As 4s": 1, "As 4p": 1, "the rest": 26}}, "ground_state": {"method": "r²SCAN", "program": "our DFT code", "energy_above_hull_meV_per_atom": 29, "magnetic_order": "none"}, "notes_on_the_results": {"notes": ["The highest energy at which Cs 5p holds most of the states is −6.97 eV, and the next band begins 1.40 eV above that."]}, "run_times": {"this_property": ["Our DFT code, r²SCAN single point with density of states (8 atoms, 5×5×5 k-mesh, 12×12×12 k-mesh for the density of states): 38 s on 16 vCPUs (Intel Xeon)."]}}